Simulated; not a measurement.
{"pair": "Ge–Ba", "atomic_numbers": [32, 56], "series": ["Short-range repulsion between Ge and another atom", "Short-range repulsion between Ba and another atom"], "about": "The energy of two neutral atoms as they're pushed together, over that of the separate atoms in the same method. It sets how an ion scatters and slows in plasma etching, sputtering and implantation. Each value is that of the lowest electronic state found with the nuclei at rest. A real collision can be too fast to stay in that state, and can eject electrons, and in a solid the neighbours change the last few eV.", "method": "All-electron calculations in PySCF, spin-unrestricted, with scalar relativity (spin-free X2C), Gaussian nuclei, density fitting and no spin–orbit coupling. The basis is Dyall's uncontracted all-electron triple-zeta one, to which we added even-tempered diffuse functions, and d and f functions in its gaps. It has no counterpoise correction. Of the functionals, r²SCAN is the main one, and only ωB97M-V has a term for dispersion.", "search": "At each distance r²SCAN searched the spins and the numbers of filled σ, π, δ and φ orbitals, in the like double-zeta basis, with real orbitals and the symmetry C2v. It moved one electron at a time, tried the neighbouring distances' configurations and orbitals, and tried opposite spins on the two atoms. The other methods ranked up to twelve of its configurations within 2 eV of its lowest, in that basis. Its own lowest few and each of theirs were then run in the triple-zeta basis, where each method gives its lowest. They all start from r²SCAN's orbitals, so they can miss a state that it puts higher or lacks, as where Hartree–Fock would part the two spins further, or slide into another of the same symmetry. No solution's stability was tested, so one may be a saddle point, and too high. For each free atom, up to eight within 2 eV were run in every method. A d-block atom was also run from every high-spin filling of its s and d orbitals, and of their hybrids. Under about 100 eV, Hartree–Fock then made a like search of its own for the pair, and gives the lower of its two results. MP2 and CCSD(T) weren't run on that search's states.", "correlated_methods": "CCSD(T) is unrestricted MP2 in the triple-zeta basis, plus the difference between CCSD(T) and MP2 in the double-zeta one, without its highest empty orbitals. For the pair it's the lowest over the configurations that are lowest in r²SCAN, ωB97M-V or MP2. A run with an amplitude over 0.6 has broken down, and isn't counted, for the pair or for an atom. CCSD(T) also needs the same Hartree–Fock determinant in both bases. So under 100 eV it isn't given where a jump in the difference between their MP2 correlation energies suggests otherwise, as at about 0.2% of points. MP2 and CCSD(T) correlate the outer 24 of the 88 electrons, and are given only at distances where a gap still lies between those and the rest. In MP2 tests of four heavy pairs that freeze shallow shells, that raised the repulsion by up to 4% at 20 to 110 eV, and by up to 16% at a few eV.", "formulas": "ZBL, Kr–C and Molière aren't calculations of this pair. They're the general screened Coulomb formulas that simulators of sputtering and implantation use, with the last two on Firsov's screening length, as in SDTrimSP's manual (Mutzke et al., report IPP 2019-02).", "numerical_checks": "A sample of 89 pairs was searched again, about twice as widely. Atoms with open d shells are the hardest to search, and there is one such atom in 39 of those pairs, and two in 14. Of the sample's 1845 distances, the second search was over 0.05 eV lower at 5 (at worst by 0.08 eV, for Mg–La at 2.2 Å, or 4% of its energy of 2.11 eV), and the first at 4 (at worst by 0.12 eV, for Br–Zr at 2 Å, or 7.1% of its energy of -1.67 eV). At 24 test geometries of 12 pairs, a much finer grid, exact integrals on the same density, and dropping fewer nearly dependent functions each moved r²SCAN's repulsion by at most 0.004 eV, and at most 0.7%.", "lab_check": "This sort of pair hasn't been checked against measurements, which we have only for pairs of noble gases. Pairs of noble gases missed our check against 26 curves of 14 pairs, which were fitted to the scattering of fast beams between 1954 and 1974, and mostly come from one review (Leonas, Sov. Phys. Usp. 15, 266 (1973)). At the middles of those curves, from 0.4 to 78 eV, r²SCAN's closest approach is off by a mean 5.4% (the mark was 5%, the signed mean is +3.7% and the worst 13%), CCSD(T)'s by 5.4% and the ZBL formula's by 9.7%. In its changes between pairs, of a mean 0.61 Å, r²SCAN is off by 21% (the mark was a third), with the right sign in 219 of the 222 over 0.1 Å.", "free_atoms_in_r²SCAN": {"Ge": {"spin": 2, "highest_filled_level_eV": -4.69}, "Ba": {"spin": 0, "highest_filled_level_eV": -3.21}}, "energies_eV": [{"distance_Å": 0.3, "r²SCAN": 10435.7, "LDA": 10409.9, "PBE0": 10430.1, "ωB97M-V": 10435.9, "Hartree–Fock": 10449.9, "ZBL": 10910.8, "Kr–C": 10334.0, "Molière": 10984.9}, {"distance_Å": 0.35, "r²SCAN": 7076.0, "LDA": 7054.7, "PBE0": 7072.8, "ωB97M-V": 7077.8, "Hartree–Fock": 7093.5, "ZBL": 7306.0, "Kr–C": 6907.7, "Molière": 7683.3}, {"distance_Å": 0.4, "r²SCAN": 4915.3, "LDA": 4898.7, "PBE0": 4913.0, "ωB97M-V": 4917.6, "Hartree–Fock": 4930.2, "MP2": 4926.2, "CCSD(T)": 4927.0, "ZBL": 5063.7, "Kr–C": 4768.0, "Molière": 5541.5}, {"distance_Å": 0.45, "r²SCAN": 3452.5, "LDA": 3438.8, "PBE0": 3451.4, "ωB97M-V": 3455.0, "Hartree–Fock": 3467.1, "MP2": 3462.3, "CCSD(T)": 3463.0, "ZBL": 3607.6, "Kr–C": 3377.5, "Molière": 4085.1}, {"distance_Å": 0.5, "r²SCAN": 2506.0, "LDA": 2494.4, "PBE0": 2505.6, "ωB97M-V": 2508.6, "Hartree–Fock": 2520.8, "MP2": 2514.4, "CCSD(T)": 2515.5, "ZBL": 2628.5, "Kr–C": 2444.5, "Molière": 3060.1}, {"distance_Å": 0.6, "r²SCAN": 1416.8, "LDA": 1409.0, "PBE0": 1417.2, "ωB97M-V": 1420.5, "Hartree–Fock": 1429.6, "MP2": 1425.4, "CCSD(T)": 1426.4, "ZBL": 1470.3, "Kr–C": 1348.3, "Molière": 1776.6}, {"distance_Å": 0.7, "r²SCAN": 845.9, "LDA": 839.7, "PBE0": 846.4, "ωB97M-V": 849.1, "Hartree–Fock": 857.1, "MP2": 853.2, "CCSD(T)": 854.1, "ZBL": 866.8, "Kr–C": 784.1, "Molière": 1064.3}, {"distance_Å": 0.8, "r²SCAN": 510.9, "LDA": 505.6, "PBE0": 511.4, "ωB97M-V": 513.2, "Hartree–Fock": 520.9, "MP2": 515.7, "CCSD(T)": 516.8, "ZBL": 531.4, "Kr–C": 474.0, "Molière": 651.6}, {"distance_Å": 0.9, "r²SCAN": 315.5, "LDA": 311.6, "PBE0": 316.2, "ωB97M-V": 317.5, "Hartree–Fock": 323.5, "MP2": 318.9, "CCSD(T)": 319.7, "ZBL": 335.8, "Kr–C": 294.8, "Molière": 405.4}, {"distance_Å": 1.0, "r²SCAN": 203.0, "LDA": 200.0, "PBE0": 203.7, "ωB97M-V": 204.8, "Hartree–Fock": 209.6, "MP2": 205.3, "CCSD(T)": 206.1, "ZBL": 217.7, "Kr–C": 187.3, "Molière": 255.4}, {"distance_Å": 1.1, "r²SCAN": 135.2, "LDA": 132.7, "PBE0": 135.8, "ωB97M-V": 136.6, "Hartree–Fock": 141.0, "MP2": 136.8, "CCSD(T)": 137.6, "ZBL": 144.3, "Kr–C": 120.9, "Molière": 162.5}, {"distance_Å": 1.2, "r²SCAN": 91.49, "LDA": 89.36, "PBE0": 92.11, "ωB97M-V": 92.8, "Hartree–Fock": 96.87, "MP2": 92.84, "CCSD(T)": 93.63, "ZBL": 97.53, "Kr–C": 79.06, "Molière": 104.3}, {"distance_Å": 1.3, "r²SCAN": 62.11, "LDA": 60.3, "PBE0": 62.7, "ωB97M-V": 63.3, "Hartree–Fock": 67.13, "MP2": 63.29, "CCSD(T)": 64.05, "ZBL": 67.1, "Kr–C": 52.18, "Molière": 67.4}, {"distance_Å": 1.4, "r²SCAN": 41.95, "LDA": 40.42, "PBE0": 42.51, "ωB97M-V": 43.04, "Hartree–Fock": 46.6, "MP2": 43.02, "CCSD(T)": 43.73, "ZBL": 46.92, "Kr–C": 34.7, "Molière": 43.82}, {"distance_Å": 1.5, "r²SCAN": 28.06, "LDA": 26.77, "PBE0": 28.59, "ωB97M-V": 29.07, "Hartree–Fock": 32.34, "MP2": 29.06, "CCSD(T)": 29.69, "ZBL": 33.3, "Kr–C": 23.22, "Molière": 28.63}, {"distance_Å": 1.6, "r²SCAN": 18.5, "LDA": 17.41, "PBE0": 19.0, "ωB97M-V": 19.45, "Hartree–Fock": 22.45, "MP2": 19.45, "CCSD(T)": 20.0, "ZBL": 23.96, "Kr–C": 15.62, "Molière": 18.79}, {"distance_Å": 1.8, "r²SCAN": 7.431, "LDA": 6.643, "PBE0": 7.883, "ωB97M-V": 8.307, "Hartree–Fock": 10.89, "MP2": 8.304, "CCSD(T)": 8.723, "ZBL": 12.85, "Kr–C": 7.161, "Molière": 8.186}, {"distance_Å": 2.0, "r²SCAN": 2.277, "LDA": 1.667, "PBE0": 2.683, "ωB97M-V": 3.082, "Hartree–Fock": 5.36, "MP2": 3.075, "CCSD(T)": 3.393, "ZBL": 7.166, "Kr–C": 3.326, "Molière": 3.611}, {"distance_Å": 2.2, "r²SCAN": -0.026, "LDA": -0.518, "PBE0": 0.339, "ωB97M-V": 0.706, "Hartree–Fock": 2.727, "MP2": 0.718, "CCSD(T)": 0.936, "ZBL": 4.122, "Kr–C": 1.561, "Molière": 1.609}, {"distance_Å": 2.4, "r²SCAN": -1.157, "LDA": -1.321, "PBE0": -0.693, "ωB97M-V": -0.242, "Hartree–Fock": 0.879, "MP2": -0.196, "CCSD(T)": -0.08, "ZBL": 2.427, "Kr–C": 0.739, "Molière": 0.723}, {"distance_Å": 2.6, "r²SCAN": -1.773, "LDA": -1.868, "PBE0": -1.325, "ωB97M-V": -0.772, "Hartree–Fock": -0.439, "MP2": -0.889, "CCSD(T)": -0.698, "ZBL": 1.455, "Kr–C": 0.352, "Molière": 0.327}], "closest_approach": {"about": "The turning point of a head-on collision with that energy in the centre-of-mass frame, by interpolating each method's energies.", "values": [{"energy_eV": 1, "distance_Å": {"r²SCAN": 2.092, "LDA": 2.045, "PBE0": 2.125, "ωB97M-V": 2.162, "Hartree–Fock": 2.385, "MP2": 2.163, "CCSD(T)": 2.192, "ZBL": 2.75, "Kr–C": 2.319, "Molière": 2.319}, "formulas'_errors_in_%_of_r²SCAN's_distance": {"ZBL": 31.4, "Kr–C": 10.8, "Molière": 10.8}, "of_the_methods_but_Hartree–Fock": {"spread_in_%_of_r²SCAN's_distance": 7.0, "against_ZBL": "all stop the atoms closer together"}}, {"energy_eV": 3, "distance_Å": {"r²SCAN": 1.96, "LDA": 1.928, "PBE0": 1.982, "ωB97M-V": 2.005, "Hartree–Fock": 2.176, "MP2": 2.004, "CCSD(T)": 2.023, "ZBL": 2.319, "Kr–C": 2.027, "Molière": 2.046}, "formulas'_errors_in_%_of_r²SCAN's_distance": {"ZBL": 18.3, "Kr–C": 3.4, "Molière": 4.4}, "of_the_methods_but_Hartree–Fock": {"spread_in_%_of_r²SCAN's_distance": 4.8, "against_ZBL": "all stop the atoms closer together"}}, {"energy_eV": 10, "distance_Å": {"r²SCAN": 1.738, "LDA": 1.719, "PBE0": 1.748, "ωB97M-V": 1.758, "Hartree–Fock": 1.824, "MP2": 1.758, "CCSD(T)": 1.768, "ZBL": 1.884, "Kr–C": 1.714, "Molière": 1.752}, "formulas'_errors_in_%_of_r²SCAN's_distance": {"ZBL": 8.4, "Kr–C": -1.4, "Molière": 0.8}, "of_the_methods_but_Hartree–Fock": {"spread_in_%_of_r²SCAN's_distance": 2.8, "against_ZBL": "all stop the atoms closer together"}}, {"energy_eV": 30, "distance_Å": {"r²SCAN": 1.484, "LDA": 1.473, "PBE0": 1.488, "ωB97M-V": 1.492, "Hartree–Fock": 1.521, "MP2": 1.492, "CCSD(T)": 1.497, "ZBL": 1.531, "Kr–C": 1.436, "Molière": 1.489}, "formulas'_errors_in_%_of_r²SCAN's_distance": {"ZBL": 3.2, "Kr–C": -3.2, "Molière": 0.4}, "of_the_methods_but_Hartree–Fock": {"spread_in_%_of_r²SCAN's_distance": 1.7, "against_ZBL": "all stop the atoms closer together"}}, {"energy_eV": 100, "distance_Å": {"r²SCAN": 1.177, "LDA": 1.171, "PBE0": 1.179, "ωB97M-V": 1.181, "Hartree–Fock": 1.191, "MP2": 1.181, "CCSD(T)": 1.183, "ZBL": 1.193, "Kr–C": 1.144, "Molière": 1.21}, "formulas'_errors_in_%_of_r²SCAN's_distance": {"ZBL": 1.4, "Kr–C": -2.8, "Molière": 2.8}, "of_the_methods_but_Hartree–Fock": {"spread_in_%_of_r²SCAN's_distance": 1.0, "against_ZBL": "all stop the atoms closer together"}}, {"energy_eV": 300, "distance_Å": {"r²SCAN": 0.911, "LDA": 0.908, "PBE0": 0.912, "ωB97M-V": 0.912, "Hartree–Fock": 0.917, "MP2": 0.913, "CCSD(T)": 0.914, "ZBL": 0.926, "Kr–C": 0.896, "Molière": 0.965}, "formulas'_errors_in_%_of_r²SCAN's_distance": {"ZBL": 1.6, "Kr–C": -1.6, "Molière": 5.9}, "of_the_methods_but_Hartree–Fock": {"spread_in_%_of_r²SCAN's_distance": 0.6, "against_ZBL": "all stop the atoms closer together"}}, {"energy_eV": 1000, "distance_Å": {"r²SCAN": 0.667, "LDA": 0.666, "PBE0": 0.667, "ωB97M-V": 0.668, "Hartree–Fock": 0.669, "MP2": 0.669, "CCSD(T)": 0.669, "ZBL": 0.672, "Kr–C": 0.654, "Molière": 0.712}, "formulas'_errors_in_%_of_r²SCAN's_distance": {"ZBL": 0.8, "Kr–C": -1.9, "Molière": 6.8}, "of_the_methods_but_Hartree–Fock": {"spread_in_%_of_r²SCAN's_distance": 0.5, "against_ZBL": "all stop the atoms closer together"}}, {"energy_eV": 3000, "distance_Å": {"r²SCAN": 0.4714, "LDA": 0.4707, "PBE0": 0.4713, "ωB97M-V": 0.4715, "Hartree–Fock": 0.4722, "MP2": 0.4719, "CCSD(T)": 0.4719, "ZBL": 0.4787, "Kr–C": 0.468, "Molière": 0.504}, "formulas'_errors_in_%_of_r²SCAN's_distance": {"ZBL": 1.6, "Kr–C": -0.7, "Molière": 6.8}, "of_the_methods_but_Hartree–Fock": {"spread_in_%_of_r²SCAN's_distance": 0.2, "against_ZBL": "all stop the atoms closer together"}}]}, "momentum_transfer_cross_section": {"about": "The classical scattering integral of 1 − cos θ over the impact area, at that energy in the centre-of-mass frame, by our own quadrature. A calculated curve counts only where it's positive, so the pair's attraction is left out. The nuclear stopping is the energy that the moving atom loses to one at rest, integrated over the impact area, and so is that area times half its loss in a head-on collision. It's for the elements' mean masses, and leaves out electronic stopping.", "values": [{"energy_eV": 100, "area_Å²": {"r²SCAN": 5.09, "LDA": 5.03, "PBE0": 5.1, "ωB97M-V": 5.12, "Hartree–Fock": 5.22, "MP2": 5.11, "CCSD(T)": 5.14, "ZBL": 5.19, "Kr–C": 4.73, "Molière": 5.21}, "formulas'_errors_in_%_of_r²SCAN's_area": {"ZBL": 2.1, "Kr–C": -7.1, "Molière": 2.4}, "nuclear_stopping": {"Ge on Ba": {"energy_in_the_laboratory_eV": 153, "eV_Å²": {"r²SCAN": 352.0, "ZBL": 359.0}}, "Ba on Ge": {"energy_in_the_laboratory_eV": 289, "eV_Å²": {"r²SCAN": 665.0, "ZBL": 679.0}}}}, {"energy_eV": 300, "area_Å²": {"r²SCAN": 3.12, "LDA": 3.1, "PBE0": 3.12, "ωB97M-V": 3.13, "Hartree–Fock": 3.16, "MP2": 3.13, "CCSD(T)": 3.14, "ZBL": 3.19, "Kr–C": 2.99, "Molière": 3.41}, "formulas'_errors_in_%_of_r²SCAN's_area": {"ZBL": 2.4, "Kr–C": -4.3, "Molière": 9.4}, "nuclear_stopping": {"Ge on Ba": {"energy_in_the_laboratory_eV": 459, "eV_Å²": {"r²SCAN": 648.0, "ZBL": 663.0}}, "Ba on Ge": {"energy_in_the_laboratory_eV": 867, "eV_Å²": {"r²SCAN": 1220.0, "ZBL": 1250.0}}}}, {"energy_eV": 1000, "area_Å²": {"r²SCAN": 1.72, "LDA": 1.71, "PBE0": 1.72, "ωB97M-V": 1.72, "Hartree–Fock": 1.73, "MP2": 1.72, "CCSD(T)": 1.73, "ZBL": 1.74, "Kr–C": 1.65, "Molière": 1.95}, "formulas'_errors_in_%_of_r²SCAN's_area": {"ZBL": 1.7, "Kr–C": -3.8, "Molière": 13.6}, "nuclear_stopping": {"Ge on Ba": {"energy_in_the_laboratory_eV": 1529, "eV_Å²": {"r²SCAN": 1190.0, "ZBL": 1210.0}}, "Ba on Ge": {"energy_in_the_laboratory_eV": 2891, "eV_Å²": {"r²SCAN": 2250.0, "ZBL": 2280.0}}}}, {"energy_eV": 3000, "area_Å²": {"r²SCAN": 0.9, "LDA": 0.898, "PBE0": 0.9, "ωB97M-V": 0.901, "Hartree–Fock": 0.904, "MP2": 0.903, "CCSD(T)": 0.903, "ZBL": 0.923, "Kr–C": 0.879, "Molière": 1.04}, "formulas'_errors_in_%_of_r²SCAN's_area": {"ZBL": 2.5, "Kr–C": -2.4, "Molière": 15.1}, "nuclear_stopping": {"Ge on Ba": {"energy_in_the_laboratory_eV": 4587, "eV_Å²": {"r²SCAN": 1870.0, "ZBL": 1910.0}}, "Ba on Ge": {"energy_in_the_laboratory_eV": 8672, "eV_Å²": {"r²SCAN": 3530.0, "ZBL": 3620.0}}}}]}, "electronic_states": {"about": "In r²SCAN. The screening is the energy as a share of the bare nuclei's repulsion. The spin is the excess of electrons with one spin over those with the other, or 2S. Where S² is well over S(S + 1), the determinant mixes several spin states, and its spin needn't be the true ground state's. Other methods' spins are given where their lowest configuration's differs. A dipole is positive if the second atom's end is. The next configuration's energy is over the lowest's, and is given only where one that was run lies within 1 eV. It has to differ in its numbers of σ, π, δ or φ electrons, or of doubly filled orbitals.", "values": [{"distance_Å": 0.3, "screening": 0.121, "electrons": "32 σ, 36 π, 16 δ, 4 φ", "spin": 0, "S²": 0.0, "highest_filled_level_eV": -2.56, "dipole_D": 1.79, "spin_in_other_methods": {"Hartree–Fock": 2}, "next_configuration_eV": 0.19, "starts_tried": 14}, {"distance_Å": 0.35, "screening": 0.096, "electrons": "32 σ, 36 π, 16 δ, 4 φ", "spin": 0, "S²": 0.0, "highest_filled_level_eV": -2.66, "dipole_D": 1.29, "starts_tried": 16}, {"distance_Å": 0.4, "screening": 0.0762, "electrons": "33 σ, 36 π, 15 δ, 4 φ", "spin": 2, "S²": 2.0, "highest_filled_level_eV": -3.0, "dipole_D": 0.17, "next_configuration_eV": 0.96, "starts_tried": 23}, {"distance_Å": 0.45, "screening": 0.0602, "electrons": "34 σ, 36 π, 14 δ, 4 φ", "spin": 0, "S²": 1.0, "highest_filled_level_eV": -3.99, "dipole_D": -1.3, "spin_in_other_methods": {"LDA": 2, "PBE0": 2, "ωB97M-V": 2, "Hartree–Fock": 2, "MP2": 2, "CCSD(T)": 2}, "next_configuration_eV": 0.69, "starts_tried": 32}, {"distance_Å": 0.5, "screening": 0.0486, "electrons": "34 σ, 36 π, 16 δ, 2 φ", "spin": 2, "S²": 2.01, "highest_filled_level_eV": -3.02, "dipole_D": -2.17, "next_configuration_eV": 0.53, "starts_tried": 33}, {"distance_Å": 0.6, "screening": 0.0329, "electrons": "35 σ, 38 π, 14 δ, 1 φ", "spin": 6, "S²": 12.0, "highest_filled_level_eV": -3.65, "dipole_D": 2.27, "next_configuration_eV": 0.59, "starts_tried": 28}, {"distance_Å": 0.7, "screening": 0.0229, "electrons": "36 σ, 38 π, 14 δ", "spin": 4, "S²": 6.02, "highest_filled_level_eV": -3.87, "dipole_D": 1.08, "starts_tried": 21}, {"distance_Å": 0.8, "screening": 0.0158, "electrons": "36 σ, 40 π, 12 δ", "spin": 0, "S²": 0.0, "highest_filled_level_eV": -3.66, "dipole_D": 1.52, "next_configuration_eV": 0.73, "starts_tried": 17}, {"distance_Å": 0.9, "screening": 0.011, "electrons": "36 σ, 40 π, 12 δ", "spin": 0, "S²": 0.0, "highest_filled_level_eV": -3.77, "dipole_D": 2.51, "starts_tried": 15}, {"distance_Å": 1.0, "screening": 0.00787, "electrons": "36 σ, 40 π, 12 δ", "spin": 0, "S²": 0.0, "highest_filled_level_eV": -3.91, "dipole_D": 3.57, "starts_tried": 15}, {"distance_Å": 1.1, "screening": 0.00576, "electrons": "36 σ, 40 π, 12 δ", "spin": 0, "S²": 0.0, "highest_filled_level_eV": -3.99, "dipole_D": 4.36, "starts_tried": 11}, {"distance_Å": 1.2, "screening": 0.00425, "electrons": "36 σ, 40 π, 12 δ", "spin": 0, "S²": 0.0, "highest_filled_level_eV": -4.01, "dipole_D": 4.84, "starts_tried": 11}, {"distance_Å": 1.3, "screening": 0.00313, "electrons": "36 σ, 40 π, 12 δ", "spin": 0, "S²": 0.0, "highest_filled_level_eV": -3.98, "dipole_D": 5.17, "starts_tried": 11}, {"distance_Å": 1.4, "screening": 0.00228, "electrons": "36 σ, 40 π, 12 δ", "spin": 0, "S²": 0.0, "highest_filled_level_eV": -3.94, "dipole_D": 5.46, "starts_tried": 11}, {"distance_Å": 1.5, "screening": 0.00163, "electrons": "36 σ, 40 π, 12 δ", "spin": 0, "S²": 0.0, "highest_filled_level_eV": -3.86, "dipole_D": 5.73, "starts_tried": 14}, {"distance_Å": 1.6, "screening": 0.00115, "electrons": "36 σ, 40 π, 12 δ", "spin": 0, "S²": 0.0, "highest_filled_level_eV": -3.75, "dipole_D": 5.97, "starts_tried": 14}, {"distance_Å": 1.8, "screening": 0.000518, "electrons": "36 σ, 40 π, 12 δ", "spin": 0, "S²": 0.0, "highest_filled_level_eV": -3.51, "dipole_D": 6.42, "starts_tried": 14}, {"distance_Å": 2.0, "screening": 0.000176, "electrons": "36 σ, 40 π, 12 δ", "spin": 0, "S²": 0.0, "highest_filled_level_eV": -3.27, "dipole_D": 6.95, "starts_tried": 15}, {"distance_Å": 2.2, "screening": -2.22e-06, "electrons": "36 σ, 40 π, 12 δ", "spin": 0, "S²": 0.0, "highest_filled_level_eV": -3.06, "dipole_D": 7.63, "next_configuration_eV": 0.35, "starts_tried": 18}, {"distance_Å": 2.4, "screening": -0.000108, "electrons": "37 σ, 39 π, 12 δ", "spin": 2, "S²": 2.01, "highest_filled_level_eV": -2.96, "dipole_D": 6.55, "spin_in_other_methods": {"LDA": 0, "ωB97M-V": 0, "Hartree–Fock": 4, "MP2": 0, "CCSD(T)": 0}, "next_configuration_eV": 0.25, "starts_tried": 18}, {"distance_Å": 2.6, "screening": -0.000179, "electrons": "37 σ, 39 π, 12 δ", "spin": 2, "S²": 2.01, "highest_filled_level_eV": -2.69, "dipole_D": 7.8, "spin_in_other_methods": {"Hartree–Fock": 4, "MP2": 4, "CCSD(T)": 4}, "next_configuration_eV": 0.24, "starts_tried": 18}]}, "convergence_with_the_basis": [{"distance_Å": 0.45, "r²SCAN_eV": {"double_zeta": 3506.9, "triple_zeta": 3452.5, "quadruple_zeta": 3433.5}, "triple_over_quadruple_in_%": 0.6}, {"distance_Å": 0.9, "r²SCAN_eV": {"double_zeta": 319.7, "triple_zeta": 315.5, "quadruple_zeta": 314.5}, "triple_over_quadruple_in_%": 0.3}, {"distance_Å": 1.5, "r²SCAN_eV": {"double_zeta": 28.32, "triple_zeta": 28.06, "quadruple_zeta": 27.89}, "triple_over_quadruple_in_%": 0.6}, {"distance_Å": 2.0, "r²SCAN_eV": {"double_zeta": 2.449, "triple_zeta": 2.277, "quadruple_zeta": 2.24}, "triple_over_quadruple_in_%": 1.6}], "against_VASP": {"about": "How close VASP's PAW files can come. These are other runs than those above: r²SCAN without spin and with Fermi smearing of 0.3 eV, for the pair and its atoms, so that both codes treat spin and occupations alike. The values are free energies. VASP had its PBE-made files, a cubic box of 11 Å and the stated cutoff. Its error is against PySCF with all electrons, and includes those of its frozen cores, its overlapping spheres, its cutoff and its box, and that of PySCF's basis. The box's reached 3.5% in tests with Cs, at 3 eV. VASP's error is given as a percentage only where the all-electron repulsion is over 3 eV. A null is a run that didn't converge or finish, as VASP's may not where its spheres overlap far.", "values": [{"distance_Å": 1.0, "all_electrons_eV": 203.1, "VASP_eV": {"Ge and Ba_sv at 400 eV": 159.8, "Ge_d and Ba_sv at 400 eV": 303.0, "Ge_sv_GW and Ba_sv_GW at 900 eV": 278.2}, "error_in_%": {"Ge and Ba_sv at 400 eV": -21.3, "Ge_d and Ba_sv at 400 eV": 49.2, "Ge_sv_GW and Ba_sv_GW at 900 eV": 37.0}}, {"distance_Å": 1.1, "all_electrons_eV": 135.2, "VASP_eV": {"Ge and Ba_sv at 400 eV": 118.9, "Ge_d and Ba_sv at 400 eV": 206.4, "Ge_sv_GW and Ba_sv_GW at 900 eV": 176.4}, "error_in_%": {"Ge and Ba_sv at 400 eV": -12.1, "Ge_d and Ba_sv at 400 eV": 52.6, "Ge_sv_GW and Ba_sv_GW at 900 eV": 30.4}}, {"distance_Å": 1.2, "all_electrons_eV": 91.57, "VASP_eV": {"Ge and Ba_sv at 400 eV": 87.72, "Ge_d and Ba_sv at 400 eV": 138.5, "Ge_sv_GW and Ba_sv_GW at 900 eV": 111.2}, "error_in_%": {"Ge and Ba_sv at 400 eV": -4.2, "Ge_d and Ba_sv at 400 eV": 51.3, "Ge_sv_GW and Ba_sv_GW at 900 eV": 21.4}}, {"distance_Å": 1.3, "all_electrons_eV": 62.2, "VASP_eV": {"Ge and Ba_sv at 400 eV": 63.83, "Ge_d and Ba_sv at 400 eV": 91.15, "Ge_sv_GW and Ba_sv_GW at 900 eV": 70.38}, "error_in_%": {"Ge and Ba_sv at 400 eV": 2.6, "Ge_d and Ba_sv at 400 eV": 46.5, "Ge_sv_GW and Ba_sv_GW at 900 eV": 13.1}}, {"distance_Å": 1.4, "all_electrons_eV": 42.04, "VASP_eV": {"Ge and Ba_sv at 400 eV": 45.54, "Ge_d and Ba_sv at 400 eV": 58.77, "Ge_sv_GW and Ba_sv_GW at 900 eV": 45.04}, "error_in_%": {"Ge and Ba_sv at 400 eV": 8.3, "Ge_d and Ba_sv at 400 eV": 39.8, "Ge_sv_GW and Ba_sv_GW at 900 eV": 7.1}}, {"distance_Å": 1.5, "all_electrons_eV": 28.14, "VASP_eV": {"Ge and Ba_sv at 400 eV": 31.74, "Ge_d and Ba_sv at 400 eV": 37.25, "Ge_sv_GW and Ba_sv_GW at 900 eV": 29.14}, "error_in_%": {"Ge and Ba_sv at 400 eV": 12.8, "Ge_d and Ba_sv at 400 eV": 32.3, "Ge_sv_GW and Ba_sv_GW at 900 eV": 3.5}}, {"distance_Å": 1.6, "all_electrons_eV": 18.58, "VASP_eV": {"Ge and Ba_sv at 400 eV": 21.58, "Ge_d and Ba_sv at 400 eV": 23.32, "Ge_sv_GW and Ba_sv_GW at 900 eV": 18.92}, "error_in_%": {"Ge and Ba_sv at 400 eV": 16.2, "Ge_d and Ba_sv at 400 eV": 25.5, "Ge_sv_GW and Ba_sv_GW at 900 eV": 1.9}}, {"distance_Å": 1.8, "all_electrons_eV": 7.491, "VASP_eV": {"Ge and Ba_sv at 400 eV": 9.129, "Ge_d and Ba_sv at 400 eV": 8.844, "Ge_sv_GW and Ba_sv_GW at 900 eV": 7.63}, "error_in_%": {"Ge and Ba_sv at 400 eV": 21.9, "Ge_d and Ba_sv at 400 eV": 18.1, "Ge_sv_GW and Ba_sv_GW at 900 eV": 1.9}}, {"distance_Å": 2.0, "all_electrons_eV": 2.279, "VASP_eV": {"Ge and Ba_sv at 400 eV": 3.088, "Ge_d and Ba_sv at 400 eV": 2.879, "Ge_sv_GW and Ba_sv_GW at 900 eV": 2.396}}, {"distance_Å": 2.2, "all_electrons_eV": -0.171, "VASP_eV": {"Ge and Ba_sv at 400 eV": 0.264, "Ge_d and Ba_sv at 400 eV": 0.201, "Ge_sv_GW and Ba_sv_GW at 900 eV": -0.061}}]}, "run_times": ["a free atom's levels in PySCF, in r²SCAN and then Hartree–Fock, to choose its frozen core, 2 runs (1 atoms): 3 to 6 s each on 16 vCPUs (AMD EPYC).", "all-electron runs of a free atom in PySCF: a search of its configurations in r²SCAN, and then LDA, PBE0, ωB97M-V, Hartree–Fock, MP2 and CCSD(T), 2 runs (1 atoms): 18 to 113 s each on 16 vCPUs (AMD EPYC).", "all-electron runs of the pair at each distance in PySCF: a search of its configurations in r²SCAN, and then LDA, PBE0, ωB97M-V, Hartree–Fock, MP2 and CCSD(T) (2 atoms): 5,657 s on 32 vCPUs (Intel Xeon).", "a search of the pair's configurations, in all-electron Hartree–Fock in PySCF (2 atoms): 2,758 s on 16 vCPUs (AMD EPYC).", "all-electron r²SCAN single points without spin in PySCF, of the pair and its atoms (2 atoms): 154 s on 16 vCPUs (AMD EPYC)."]}